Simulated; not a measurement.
{"formula": "C16H6O10Ti2", "space_group": "I4_122", "property": "Bader charges", "method": {"name": "r²SCAN+rVV10, with Bader's analysis of the density", "program": "our DFT code", "known_error": "In our tests on over 100 crystals, our DFT code's and VASP's mean charges of an element differed by 0.01 e in the median, and by about 0.3 e at most, in perchlorates, where our DFT code's match a calculation with all the electrons."}, "notes": ["Sites are numbered by element in the order of the structure's list, and are given only where an element's atoms differ by 0.05 e or more.", "A Bader charge is not an oxidation state: in a salt it's usually smaller, and in an alloy it also counts how the atoms share the space.", "Our own script averages the atoms' charges, and gives any maximum of the density on a bond between two like atoms of a non-metal or metalloid to those atoms.", "The remaining notes are on the crystal's structure and ground state.", "The gap in r²SCAN+rVV10 is typically 20 to 30% too narrow, by our tests."], "values": {"mean_charges_e": {"Ti": 2.38, "H": 0.1, "C": 0.42, "O": -1.21}, "charges_of_unlike_sites_e": {"C1": 0.0, "C2": 0.01, "C3": -0.02, "C4": 0.0, "C5": 1.7, "O1": -1.07, "O2": -1.24, "O3": -1.24}, "mean_basin_volumes_Å3": {"Ti": 7.0, "H": 6.3, "C": 9.4, "O": 15.9}}, "structure": {"cell": {"a": 15.1, "c": 11.96}, "sites": [["Ti", "8e", 0.1974, 0.8026, 0], ["H", "8c", 0, 0, 0.113], ["H", "16g", 0.0689, 0.6246, 0.8282], ["C", "8c", 0, 0, 0.2034], ["C", "8c", 0, 0, 0.4385], ["C", "16g", 0.0391, 0.569, 0.8711], ["C", "16g", 0.0409, 0.5679, 0.9875], ["C", "16g", 0.0897, 0.6392, 0.0467], ["O", "8f", 0.7569, 0.25, 0.125], ["O", "16g", 0.1025, 0.7108, 0.9933], ["O", "16g", 0.1163, 0.6237, 0.1441]], "relaxed_in": "r²SCAN+rVV10", "starting_structure": "a measured one from the Crystallography Open Database"}, "ground_state": {"method": "r²SCAN+rVV10", "program": "our DFT code", "energy_above_hull_meV_per_atom": 183, "magnetic_order": "none"}, "notes_on_the_results": {"notes": ["The basins leave out 47% of the cell, where the density is under 0.001 electrons per bohr³."]}, "run_times": {"this_property": ["Our DFT code, r²SCAN+rVV10 single point with Bader charges (68 atoms, 32 k-points): 50 s on 16 vCPUs (AMD EPYC)."]}}